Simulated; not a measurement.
{"formula": "BaSiTeO6", "space_group": "P-31c", "property": "lattice thermal conductivity", "of": {"temperature_K": 300}, "method": {"name": "the phonons' Boltzmann equation with three-phonon, four-phonon and isotope scattering, and wave-like tunnelling between branches, on forces from r²SCAN", "program": "The DFT code, phono3py 4.13 and FourPhonon 1.3, with our own scripts for the force constants", "known_error": "In our test of r²SCAN near 300 K on 44 crystals that are bonded in three dimensions, it lay typically 13% above single crystals' measured values and 50% above polycrystals', and one in ten was off by a factor of 2."}, "notes": ["The crystal is taken as perfectly ordered, and any mixing of its elements on one kind of site, as in a solid solution, would usually lower the conductivity, and greatly if their masses differ widely.", "The conductivity is a mean over directions, for the perfect lattice as it is at 0 K, whether or not that survives to this temperature.", "The force constants were fitted to the forces in 78 randomly displaced supercells, with Born charges found by perturbation theory with r²SCAN.", "The strongest bonds set the cubic forces' share, which says little of a loosely held atom.", "The carriers' medians are weighted by the heat that each mode carries, and that of the free path needn't be the product of the other two. These medians follow whichever modes still carry the heat, so more scattering can raise them.", "The carriers' speed along a direction is only its part that way, and the figures that name no direction are of the mean.", "Branches are counted from the lowest at each wavevector.", "The phonons' mesh has 405 wavevectors, and a listed mode's share of the heat is that of all its equivalent wavevectors together. The modes nearest Γ also stand for the longer waves that the mesh misses, so their shares, and those of the lowest frequencies, depend on the mesh.", "Tunnelling between branches is in the conductivity, and is left out of the shares of the heat and of the medians.", "Wavevectors q are in the reciprocal axes of the conventional cell.", "The values leave out spin–orbit coupling.", "The remaining notes are on the crystal's structure and ground state.", "The gap in r²SCAN is typically 20 to 30% too narrow, by our tests."], "caution": "Some of these results are doubtful; see the notes after them.", "structure": {"cell": {"a": 4.981, "c": 11.694}, "sites": [["Ba", "2b", 0, 0, 0], ["Si", "2c", "1/3", "2/3", 0.25], ["Te", "2d", "2/3", "1/3", 0.25], ["O", "12i", 0.0186, 0.3964, 0.1603]], "relaxed_in": "r²SCAN", "starting_structure": "a calculated one from the Alexandria database"}, "values": {"conductivity_W_per_m_K": 8.6, "conductivity_by_axis_W_per_m_K": {"a": 10, "b": 10, "c": 4.9}, "isotopically_pure_conductivity_W_per_m_K": 8.7, "conductivity_in_100_nm_grains_W_per_m_K": 6.0, "conductivity_by_axis_within_one_100_nm_grain_W_per_m_K": {"a": 7.5, "b": 7.5, "c": 3.0}, "frequency_below_which_heat_is_carried_in_100_nm_grains_cm-1": {"50%": 96, "90%": 262}, "percent_of_heat_by_the_lowest_three_branches_in_100_nm_grains": 31, "lattice_thermal_diffusivity_mm2_per_s": 4.2, "isochoric_heat_capacity_MJ_per_m3_K": 2.07, "heat_carriers": {"median_free_path_nm": 28, "median_speed_km_per_s": 2.8, "median_lifetime_ps": 12, "percent_of_heat_capacity_that_carries_half_the_heat": 2.7}, "heat_carriers_along_the_best_direction": {"median_speed_km_per_s": 2.2, "median_lifetime_ps": 11, "percent_of_heat_capacity_that_carries_half_the_heat": 1.8}, "heat_carriers_along_the_worst_direction": {"median_speed_km_per_s": 2.3, "median_lifetime_ps": 17, "percent_of_heat_capacity_that_carries_half_the_heat": 0.42}, "frequency_below_which_heat_is_carried_cm-1": {"50%": 79, "90%": 214}, "percent_of_heat_by_frequency_cm-1": {"0 to 50": 19, "50 to 100": 48, "100 to 150": 14, "150 to 200": 8, "200 to 250": 4, "250 to 300": 1, "300 to 350": 2, "over 350": 4}, "percent_of_heat_by_branch": {"1": 12, "2": 12, "3": 16, "4": 9, "5": 9, "6": 6, "7 to 54": 35}, "modes_that_carry_the_most_heat": [{"branch": 3, "at": "q = (1/9, 0, 0)", "equivalent_wavevectors": 6, "frequency_cm-1": 59, "speed_km_per_s": 6.0, "lifetime_ps": 36, "percent_of_heat": 7.7}, {"branch": 4, "at": "q = (1/9, 0, 1/5)", "equivalent_wavevectors": 12, "frequency_cm-1": 62, "speed_km_per_s": 5.6, "lifetime_ps": 19, "percent_of_heat": 5.5}, {"branch": 3, "at": "q = (0, 0, 1/5)", "equivalent_wavevectors": 2, "frequency_cm-1": 30, "speed_km_per_s": 5.2, "lifetime_ps": 100, "percent_of_heat": 3.5}, {"branch": 1, "at": "q = (1/9, 0, 1/5)", "equivalent_wavevectors": 12, "frequency_cm-1": 32, "speed_km_per_s": 3.4, "lifetime_ps": 32, "percent_of_heat": 3.4}, {"branch": 2, "at": "q = (1/9, 0, 1/5)", "equivalent_wavevectors": 12, "frequency_cm-1": 36, "speed_km_per_s": 3.7, "lifetime_ps": 23, "percent_of_heat": 3.0}, {"branch": 3, "at": "q = (1/9, 0, 2/5)", "equivalent_wavevectors": 12, "frequency_cm-1": 50, "speed_km_per_s": 2.9, "lifetime_ps": 27, "percent_of_heat": 1.7}, {"branch": 2, "at": "q = (1/9, 0, 0)", "equivalent_wavevectors": 6, "frequency_cm-1": 35, "speed_km_per_s": 3.9, "lifetime_ps": 18, "percent_of_heat": 1.6}, {"branch": 5, "at": "q = (1/9, 0, 2/5)", "equivalent_wavevectors": 12, "frequency_cm-1": 73, "speed_km_per_s": 4.4, "lifetime_ps": 10, "percent_of_heat": 1.5}], "heat_capacity_weighted_anharmonic_linewidth_percent_of_frequency": 1.0, "cubic_forces_at_classical_thermal_displacements_percent_of_harmonic": 11, "four_phonon_percent_of_heat_carrying_phonons_scattering": 4, "tunnelling_percent_of_conductivity": 3}, "ground_state": {"method": "r²SCAN", "program": "dft", "energy_above_hull_meV_per_atom": 18, "magnetic_order": "none"}, "notes_on_the_results": {"notes": ["The conductivity would be 4% higher without four-phonon scattering, and 1% lower in the relaxation-time approximation.", "Our own correction for the longest sound waves, which phono3py's mesh samples poorly, gives 10% of the conductivity.", "The grains' walls are taken to scatter every phonon. The conductivity in grains includes 0.27 W/(m K) of tunnelling, which was calculated again with the walls' scattering added to the modes' widths. The values by axis within one grain include tunnelling.", "Tunnelling isn't calculated again for the mean values without four-phonon scattering and with one isotope of each element, but is held at 0.27 W/(m K).", "By the fitted force constants, the lowest optical mode at Γ is 63 cm⁻¹, moving the atoms mostly perpendicular to c, with 51% of its kinetic energy on Te, 38% on O and 11% on Si; and the lowest mode of the waves that double the cell, at A, is 38 cm⁻¹, moving the atoms mostly perpendicular to c, with 34% of its kinetic energy on Ba, 34% on Te and 25% on O. Under 40 cm⁻¹ the fit can be off by tens of cm⁻¹, and can hide a weak instability. A mode can be low because its atoms are heavy, so these shares needn't show which atom is held most loosely.", "A separate calculation of its harmonic spectrum, by frozen waves, found no imaginary mode at its own wavevectors."]}, "run_times": {"this_property": ["Drawing of randomly displaced supercells: 2 s on 4 vCPUs (AMD EPYC).", "r²SCAN single point, 50 runs: from 13 s (54 atoms, 3 k-points) to 59 s (90 atoms, 2 k-points) on 4 vCPUs (Intel Xeon), summing to 27 min.", "r²SCAN single point, 32 runs: from 6 s (72 atoms, 4 k-points) to 38 s (90 atoms, 3 k-points) on 16 vCPUs, summing to 8.0 min.", "r²SCAN DFPT permittivity and Born charges with their ground state (18 atoms, 48 k-points, further k-points of its own for the field's response): 15 s on 16 vCPUs (Intel Xeon).", "phono3py and FourPhonon, phonon Boltzmann transport with three-phonon scattering and randomly sampled four-phonon processes, after a fit of force constants to given forces (18 atoms, 405 three-phonon q-points): 3.8 min on 16 vCPUs (AMD EPYC).", "Together these used 5.0 vCPU-hours."]}}